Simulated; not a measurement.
{"formula": "Sc4Co3Sb4", "space_group": "Pm", "property": "Bader charges", "method": {"name": "r²SCAN, with Bader's analysis of the density", "program": "our DFT code", "known_error": "In our tests on over 100 crystals, our DFT code's and VASP's mean charges of an element differed by 0.01 e in the median, and by about 0.3 e at most, in perchlorates, where our DFT code's match a calculation with all the electrons."}, "notes": ["Sites are numbered by element in the order of the structure's list, and are given only where an element's atoms differ by 0.05 e or more.", "A Bader charge is not an oxidation state: in a salt it's usually smaller, and in an alloy it also counts how the atoms share the space.", "Our own script averages the atoms' charges, and gives any maximum of the density on a bond between two like atoms of a non-metal or metalloid to those atoms.", "Electrons between the atoms, as in an electride, count as an atom's unless the density has a maximum there.", "The values leave out spin–orbit coupling.", "The remaining notes are on the crystal's structure and ground state.", "r²SCAN puts the magnetic metals Cr, Fe and Co too low in energy beside many of their compounds, so one that has been made can seem unstable, most of all where that element is among its competing phases.", "r²SCAN can give a metal moments that are too large, or that the real one lacks, and can choose the wrong order."], "values": {"mean_charges_e": {"Sc": 1.52, "Co": -0.48, "Sb": -1.16}, "charges_of_unlike_sites_e": {"Co1": -0.61, "Co2": -0.39, "Co3": -0.45, "Sb1": -1.02, "Sb2": -1.28, "Sb3": -1.14, "Sb4": -1.18}, "mean_basin_volumes_Å3": {"Sc": 11.8, "Co": 15.5, "Sb": 30.5}}, "structure": {"cell": {"a": 6.907, "b": 4.286, "c": 7.28, "beta": 90.41}, "sites": [["Sc", "1a", 0, 0, 0], ["Sc", "1a", 0.4929, 0, 0.9455], ["Sc", "1b", 0.0035, 0.5, 0.4557], ["Sc", "1b", 0.5052, 0.5, 0.5018], ["Co", "1a", 0.1472, 0, 0.6572], ["Co", "1a", 0.6396, 0, 0.2951], ["Co", "1b", 0.3618, 0.5, 0.1545], ["Sb", "1a", 0.2661, 0, 0.3234], ["Sb", "1a", 0.7739, 0, 0.6363], ["Sb", "1b", 0.2364, 0.5, 0.818], ["Sb", "1b", 0.7405, 0.5, 0.1273]], "relaxed_in": "r²SCAN", "starting_structure": "a calculated one from the Alexandria database"}, "ground_state": {"method": "r²SCAN", "program": "our DFT code", "energy_above_hull_meV_per_atom": 98, "magnetic_order": "ferromagnetic"}, "run_times": {"this_property": ["Our DFT code, r²SCAN single point with Bader charges (11 atoms, 432 k-points, spin-polarised): 2.1 min on 16 vCPUs (AMD EPYC)."]}}